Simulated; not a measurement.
{"formula": "BaMg2PdAl", "space_group": "P4/mmm", "property": "optical response and colour of a metal", "method": {"name": "r²SCAN", "program": "dft", "known_error": "In our tests on 21 metals, its reflectance near 633 nm missed the measured one by 4 percentage points in the median, but by 19 to 28 in copper, TiN and AuAl₂, and in an earlier test by 38 in VN."}, "notes": ["The spectrum is that of independent particles, without local fields or spin–orbit coupling. The free electrons' damping isn't calculated, but taken as 0.1 eV. The transitions between bands are smeared by 0.1 eV, and their lifetimes, which would smooth peaks and dips, are left out.", "A reflectance is a flat surface's at normal incidence, and the colour is that of its mirror reflection in daylight. They and ε are means over polarisations. The film is free-standing and has that mean ε, and the sunlight is AM1.5G. The sphere is far smaller than the wavelength, and a value for a range is a mean over photon energy.", "These are the figures of the magnetic order that is given, and can change much with that order. The plasma energy and colour can be far off if the moments are false.", "The lowest plasmon is taken as the first energy at which ε₁ rises through zero with an ε₂ under 2, or under 5 if that zero is sharp. The strongest peak of energy loss can lie far higher. Over 8 eV ε₁ often grazes zero, so the plasmon can be many eV wide, and another zero could have counted. Its energy hasn't been tested against measurement.", "The remaining notes are on the crystal's structure and ground state.", "r²SCAN can give a metal moments that are too large, or that the real one lacks, and can choose the wrong order."], "values": {"unscreened_plasma_energy_of_free_electrons_eV": 2.71, "least_unscreened_plasma_energy_over_polarisations_eV": 2.59, "polarisation_of_plasmon_and_onset": "along c", "lowest_plasmon_eV": 10.23, "interband_onset_eV": null, "reflectance_percent": {"450 nm": 55, "550 nm": 50, "633 nm": 46, "650 nm": 45}, "permittivity_at_633_nm": {"ε1": 8.9, "ε2": 17}, "interband_ε2": {"0.5 eV": 17, "0.75 eV": 20, "1 eV": 18, "1.25 eV": 14, "1.5 eV": 13, "2 eV": 17, "3 eV": 13, "5 eV": 3.8}, "colour_CIELAB": {"L*": 76, "a*": -2, "b*": -5, "C*": 5}, "sunlight_absorbed_by_an_opaque_piece_percent": 52, "daylight_through_a_10_nm_film_percent": 23, "width_of_hyperbolic_range_eV": 0.0, "absorption_of_a_small_sphere_in_water_um2_per_um3": {"400 to 700 nm": 14, "700 to 1350 nm": 6.4}, "mean_interband_ε2_from_800_to_2500_nm": 16}, "structure": {"cell": {"a": 5.13, "c": 4.894}, "sites": [["Ba", "1a", 0, 0, 0], ["Mg", "2e", 0, 0.5, 0.5], ["Pd", "1d", 0.5, 0.5, 0.5], ["Al", "1c", 0.5, 0.5, 0]], "relaxed_in": "r²SCAN", "starting_structure": "a calculated one from the Alexandria database"}, "ground_state": {"method": "r²SCAN", "program": "dft", "energy_above_hull_meV_per_atom": 68, "magnetic_order": "ferromagnetic"}, "notes_on_the_results": {"notes": ["The free electrons' plasma energy is 2.71 eV (2.6 across c and 2.9 along c). The plasmon is given for light polarised along c, where the crystal conducts best. That polarisation's ε₁ first rises through zero at 0.57 eV, but with an ε₂ of 26 that is too damped to count as a plasmon. The lowest zero that is sharp, or has little loss, is the plasmon at 10.23 eV.", "Up to 8 eV, the mean ε₂ of the transitions between bands has a local peak of 20 at 2.3 eV. For light polarised along c, the ε₂ of the transitions between bands is already over 1 at 0.3 eV, the lowest energy that is looked at, so no onset is given. A clear window, in which it stays under 1 just above the plasmon, is looked for only where the plasmon lies under 5 eV.", "The absorption of a small sphere of it in water has no strong, clear peak between 0.5 and 5 eV, but rises to 141 μm² per μm³ by 5 eV. The sphere's plasmon needs ε₁ near −3.5 and a small ε₂.", "From 0.95 eV to 1.11 eV, ε₁ is negative for one polarisation and positive for another, and that is the widest of several such stretches. But to count as hyperbolic it has to be larger in size than ε₂ in both, and no such range is 0.05 eV wide. Within that stretch it comes nearest at 1.00 eV, where ε is 5.6 + 15i across c and −1.1 + 26i along c."]}, "run_times": {"this_property": ["r²SCAN single point with independent-particle optics (5 atoms, 768 k-points, 384-point k-mesh for the optics, 74 bands, k·p interpolation between the k-points, spin-polarised): 87 s on 4 vCPUs (AMD EPYC)."]}}